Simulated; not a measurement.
{"formula": "RbIn2AcCl6", "space_group": "R3", "property": "electric field gradients and quadrupole couplings", "method": {"name": "r²SCAN+rVV10", "program": "dft", "known_error": "In our tests on 74 crystals, 83 quadrupole couplings of various elements lay typically 10% from the measured ones, and within 25% four times in five, though small ones can be far off."}, "notes": ["The gradients are for atoms at rest. Vzz is the tensor's principal value of largest size. A coupling is the size of eQVzz/h, for the isotope's tabulated quadrupole moment Q (Stone, IAEA, INDC(NDS)-0833, 2021). A site's number counts its element's sites in the structure's order.", "Spin–orbit coupling is left out, which can move the gradients at and beside In. In our tests it moved some heavy elements' by next to nothing, and Bi's in Bi₂Se₃ by over half.", "We haven't compared a gradient at Ac with measurement, so the known error doesn't cover it.", "The remaining notes are on the crystal's structure and ground state.", "The gap of a halide in r²SCAN+rVV10 is typically 25 to 35% too narrow, by our tests."], "caution": "The crystal's structure or ground state is in some doubt; see the notes after the results.", "structure": {"cell": {"a": 8.199, "c": 17.015}, "sites": [["Rb", "3a", 0, 0, 0], ["In", "3a", 0, 0, 0.2525], ["In", "3a", 0, 0, 0.7685], ["Ac", "3a", 0, 0, 0.5282], ["Cl", "9b", 0.0275, 0.4107, 0.8025], ["Cl", "9b", 0.0849, 0.6747, 0.3146]], "relaxed_in": "r²SCAN+rVV10", "starting_structure": "a calculated one from the Alexandria database"}, "values": {"sites": {"Rb": {"Vzz_1e21_V_per_m2": 3.17, "asymmetry": 0.0, "isotope": "87Rb", "quadrupole_coupling_size_MHz": 10.2, "highest_NQR_line_MHz": 5.12}, "In1": {"Vzz_1e21_V_per_m2": -1.01, "asymmetry": 0.0, "isotope": "115In", "quadrupole_coupling_size_MHz": 18.9, "highest_NQR_line_MHz": 3.15}, "In2": {"Vzz_1e21_V_per_m2": -5.76, "asymmetry": 0.0, "isotope": "115In", "quadrupole_coupling_size_MHz": 107, "highest_NQR_line_MHz": 17.9}, "Ac": {"Vzz_1e21_V_per_m2": 16.6, "asymmetry": 0.0}, "Cl1": {"Vzz_1e21_V_per_m2": 2.54, "asymmetry": 0.47, "Vzz_axis": "at 43° to its shortest bond (to Ac)", "isotope": "35Cl", "quadrupole_coupling_size_MHz": 5.02, "highest_NQR_line_MHz": 2.6}, "Cl2": {"Vzz_1e21_V_per_m2": -3.68, "asymmetry": 0.78, "Vzz_axis": "at 81° to its shortest bond (to Ac)", "isotope": "35Cl", "quadrupole_coupling_size_MHz": 7.28, "highest_NQR_line_MHz": 3.99}}}, "ground_state": {"method": "r²SCAN+rVV10", "program": "dft", "energy_above_hull_meV_per_atom": 115, "magnetic_order": "none"}, "notes_on_the_results": {"notes": ["By Löwdin's projections, Cl1's p orbital along the axis of Vzz holds 1.79 electrons, and the two across it 1.84 each on average; Cl2's p orbital along the axis of Vzz holds 1.87 electrons, and the two across it 1.79 each on average. These counts move charge from anions to cations, so they compare only between sites with like neighbours, and to about 0.03 electron. In our tests an imbalance of under 0.2 electron followed the gradient poorly.", "The remaining notes are on the crystal's structure and ground state.", "The crystal's relaxation moved far from the starting structure."]}, "run_times": {"this_property": ["r²SCAN+rVV10 single point with electric field gradients (10 atoms, 5×5×5 k-mesh): 50 s on 4 vCPUs (Intel Xeon).", "r²SCAN+rVV10 single point (10 atoms, 5×5×5 k-mesh): 71 s on 4 vCPUs (Intel Xeon).", "Together these used 8.1 vCPU-minutes."]}}